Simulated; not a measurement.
{"formula": "Sr2RhAu3Ge4", "space_group": "P-4m2", "property": "Bader charges", "method": {"name": "r²SCAN, with Bader's analysis of the density", "program": "our DFT code", "known_error": "In our tests on over 100 crystals, our DFT code's and VASP's mean charges of an element differed by 0.01 e in the median, and by about 0.3 e at most, in perchlorates, where our DFT code's match a calculation with all the electrons."}, "notes": ["Sites are numbered by element in the order of the structure's list, and are given only where an element's atoms differ by 0.05 e or more.", "A Bader charge is not an oxidation state: in a salt it's usually smaller, and in an alloy it also counts how the atoms share the space.", "Our own script averages the atoms' charges, and gives any maximum of the density on a bond between two like atoms of a non-metal or metalloid to those atoms.", "Electrons between the atoms, as in an electride, count as an atom's unless the density has a maximum there.", "The values leave out spin–orbit coupling."], "structure": {"cell": {"a": 4.443, "c": 10.557}, "sites": [["Sr", "2g", 0, 0.5, 0.2482], ["Rh", "1a", 0, 0, 0], ["Au", "1b", 0.5, 0.5, 0], ["Au", "2g", 0, 0.5, 0.6371], ["Ge", "1c", 0.5, 0.5, 0.5], ["Ge", "1d", 0, 0, 0.5], ["Ge", "2g", 0, 0.5, 0.8815]], "relaxed_in": "r²SCAN", "starting_structure": "a calculated one from the Alexandria database"}, "values": {"mean_charges_e": {"Sr": 1.44, "Rh": -0.57, "Au": -0.91, "Ge": 0.1}, "charges_of_unlike_sites_e": {"Au1": -0.78, "Au2": -0.97}, "mean_basin_volumes_Å3": {"Sr": 18.4, "Rh": 21.4, "Au": 25.2, "Ge": 18.6}}, "ground_state": {"method": "r²SCAN", "program": "our DFT code", "energy_above_hull_meV_per_atom": 57, "magnetic_order": "none"}, "run_times": {"this_property": ["Our DFT code, r²SCAN single point with Bader charges (10 atoms, 432 k-points): 51 s on 4 vCPUs (AMD EPYC)."]}}